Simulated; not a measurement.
{"formula": "Y2RhSbO7", "space_group": "Imma", "property": "band gap", "method": {"name": "HSE06, without phonons or spin–orbit coupling, but for the values that name the coupling", "program": "dft"}, "notes": ["If this gap lies between the filled and the empty d levels of Rh, excitations within that shell can absorb light far below it.", "The change that spin–orbit coupling makes to the gap is from HSE06 made self-consistent with it.", "Coordinates of k are in the reciprocal axes of the conventional cell."], "structure": {"cell": {"a": 7.197, "b": 7.319, "c": 10.195}, "sites": [["Y", "4a", 0, 0, 0], ["Y", "4c", 0.25, 0.25, 0.25], ["Rh", "4d", 0.25, 0.25, 0.75], ["Sb", "4b", 0, 0, 0.5], ["O", "4e", 0, 0.25, 0.1286], ["O", "4e", 0, 0.25, 0.4232], ["O", "4e", 0, 0.25, 0.8486], ["O", "16j", 0.2056, 0.0332, 0.6261]], "relaxed_in": "r²SCAN", "starting_structure": "a guess, made by putting other elements into another crystal's structure, and relaxing or resizing it with learned potentials"}, "values": {"band_gap_eV": 2.75, "gap_type": "indirect", "valence_top_at": "zone-boundary point k = (0, 0, 1)", "conduction_bottom_at": "Γ", "least_direct_gap_eV": 3.25, "least_direct_gap_at": "Γ", "band_gap_with_spin_orbit_eV": 2.75, "least_direct_gap_with_spin_orbit_eV": 3.24}, "ground_state": {"method": "r²SCAN", "program": "dft", "energy_above_hull_meV_per_atom": 0, "band_gap_eV": 1.36, "band_gap_with_spin_orbit_eV": 1.36, "magnetic_order": "none"}, "notes_on_the_results": {"on_the_method": {"known_error": "In our tests on 13 compounds of Ru, Rh or Os without moments, to which it gave under 2.3 eV, HSE06's gap was always wider than the measured one, by 0.35 eV on average."}}, "run_times": {"this_property": ["HSE06 single point with band energies (22 atoms, 4×4×4 k-mesh, bands at 2 k-points): 56 s on 16 vCPUs (AMD EPYC).", "HSE06 single point (22 atoms, 16 k-points): 11 s on 16 vCPUs (AMD EPYC).", "HSE06+SOC single point (22 atoms, 16 k-points): 96 s on 16 vCPUs (AMD EPYC).", "Together these used 43 vCPU-minutes."]}}